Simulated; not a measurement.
{"formula": "Ca2MgWO6", "space_group": "P2_1/c", "property": "Seebeck coefficient against doping and temperature", "of": {"carriers": "electrons"}, "method": {"name": "Boltzmann equation at a constant relaxation time, on HSE06's bands with spin–orbit coupling, as our own script fitted them to its levels and r²SCAN's", "program": "The DFT code and BoltzTraP2 26.3.1"}, "notes": ["BoltzTraP2 interpolated the bands from 99 k-points that symmetry leaves distinct, and misses further points near the edges by about 6 meV.", "Each mass is that of one parabolic band with as many electrons and the same conductivity or Seebeck coefficient.", "The values without an axis are for grains of all orientations side by side. In so low a symmetry the axes are the conductivity's principal ones, which are found anew at each doping and temperature.", "While one sign of carrier conducts, the coefficient depends on how the relaxation time changes with energy, and not on its length. The second set of values has scattering in proportion to the density of states, which in doped crystals missed measurements by more, nearly always falling short, and sometimes had the wrong sign.", "Doping only moves the Fermi level in the static crystal's bands, which is crude at 10²¹ per cm³. Phonon drag and polarons are left out, and whether the crystal can be so doped or so heated isn't calculated.", "The remaining notes are on the crystal's structure and ground state.", "In a wide-gap oxide of Ti, V, Nb, Ta, Mo or W, the gap in r²SCAN is typically 0 to 15% below the measured edge of absorption, by our tests."], "caution": "Some of these results are doubtful; see the notes after them.", "values": {"net_doping_per_cm3": [1e+18, 1e+19, 1e+20, 1e+21], "seebeck_coefficient_microvolt_per_K": {"300 K": [-571, -374, -197, -109], "600 K": [-725, -528, -336, -173], "900 K": [-792, -594, -397, -210]}, "seebeck_coefficient_with_scattering_by_density_of_states_microvolt_per_K": {"300 K": [-490, -294, -112, 7], "600 K": [-607, -409, -216, -53], "900 K": [-685, -487, -290, -109]}, "seebeck_coefficient_by_axis_microvolt_per_K": {"best conducting": {"300 K": [-565, -369, -190, -120], "600 K": [-726, -528, -337, -180], "900 K": [-799, -600, -404, -218]}, "second": {"300 K": [-574, -378, -203, -108], "600 K": [-736, -538, -346, -176], "900 K": [-795, -597, -399, -208]}, "third": {"300 K": [-575, -378, -200, -94], "600 K": [-711, -513, -320, -157], "900 K": [-779, -581, -384, -198]}}, "conductivity_over_relaxation_time_1e18_per_ohm_m_s": {"300 K": [0.014, 0.14, 1.3, 8.9], "600 K": [0.0091, 0.09, 0.87, 7.1], "900 K": [0.0062, 0.062, 0.61, 5.4]}, "conductivity_over_relaxation_time_by_axis_1e18_per_ohm_m_s": {"best conducting": {"300 K": [0.018, 0.17, 1.6, 10], "600 K": [0.011, 0.11, 1.0, 8.3], "900 K": [0.0074, 0.074, 0.73, 6.5]}, "second": {"300 K": [0.014, 0.14, 1.3, 9.8], "600 K": [0.0094, 0.093, 0.91, 7.9], "900 K": [0.0066, 0.066, 0.65, 5.9]}, "third": {"300 K": [0.012, 0.12, 1.1, 6.9], "600 K": [0.0072, 0.071, 0.68, 5.2], "900 K": [0.0046, 0.045, 0.45, 3.8]}}, "fermi_level_above_the_conduction_band_bottom_eV": {"300 K": [-0.1, -0.04, 0.02, 0.13], "600 K": [-0.29, -0.17, -0.05, 0.09], "900 K": [-0.52, -0.34, -0.16, 0.03]}, "conductivity_mass_in_electron_masses": {"300 K": [2.0, 2.0, 2.1, 3.2], "600 K": [3.1, 3.1, 3.2, 4.0], "900 K": [4.6, 4.6, 4.6, 5.2]}, "seebeck_mass_in_electron_masses": {"300 K": [1.8, 1.8, 2.0, 4.0], "600 K": [3.0, 3.0, 3.1, 3.8], "900 K": [3.4, 3.4, 3.4, 3.5]}, "highest_power_factor_over_relaxation_time_1e10_W_per_m_K2_s": {"300 K": 11, "600 K": 21, "900 K": 24}, "doping_at_that_power_factor_per_cm3": {"300 K": 1e+21, "600 K": 1e+21, "900 K": 1e+21}, "seebeck_coefficient_at_that_power_factor_microvolt_per_K": {"300 K": -109, "600 K": -173, "900 K": -210}, "gap_of_these_bands_eV": 4.8}, "structure": {"cell": {"a": 5.402, "b": 5.556, "c": 9.396, "beta": 124.95}, "sites": [["Ca", "4e", 0.2362, 0.0509, 0.7478], ["Mg", "2a", 0, 0, 0], ["W", "2d", 0.5, 0, 0.5], ["O", "4e", 0.17, 0.1953, 0.4563], ["O", "4e", 0.2589, 0.7162, 0.4509], ["O", "4e", 0.3483, 0.0276, 0.2595]], "relaxed_in": "r²SCAN", "starting_structure": "a measured one from the Crystallography Open Database"}, "ground_state": {"method": "r²SCAN", "program": "dft", "energy_above_hull_meV_per_atom": 0, "magnetic_order": "none"}, "notes_on_the_results": {"notes": ["The bands are r²SCAN's, corrected by a fit to HSE06's own levels at 38 k-points. Near the edges the fit misses a point that is left out of it by about 5 meV, on average.", "The bands have a gap of 4.80 eV, against a gap of 3.76 eV in r²SCAN with spin–orbit coupling.", "Within 0.3 eV of their bottom, the conduction bands have minima at Γ (one valley), at the zone-boundary point k = (0.5, 0.5, −0.5) (one valley, 0.11 eV higher), at the zone-boundary point k = (0.5, 0.5, −0.5) (one valley, 0.16 eV higher) and at Γ (one valley, 0.17 eV higher). Here k is in the reciprocal axes of the conventional cell. Valleys with a barrier of under 15 meV between them count as one.", "The highest power factor is sought among the dopings of 10¹⁷ to 10²¹ per cm³ that give the coefficient the carriers' own sign, and leave the Fermi level within 0.5 eV of the gap. At 300, 600 and 900 K it is still rising at one of those limits."], "on_the_method": {"known_error": "In our only tests with gaps over 1 eV in r²SCAN, on three oxides and TiCoSb, whose gaps reach 2.2 eV, it fell short of all 14 measured coefficients, typically by a third."}}, "run_times": {"this_property": ["r²SCAN+SOC single point with band energies, 5 runs (20 atoms, 36 k-points): from 12 s (bands at 8 k-points) to 38 s (bands at 65 k-points) on 16 vCPUs (AMD EPYC), summing to 1.9 min.", "Gaussian-process model of a hybrid's correction to the bands, 3 runs: 1 to 2 s each on 4 vCPUs (AMD EPYC), summing to 4 s.", "HSE06+SOC single point with band energies, 3 runs (20 atoms, 18 k-points, light settings): from 2.2 min (bands at 9 k-points) to 2.9 min (bands at 12 k-points) on 16 vCPUs (AMD EPYC), summing to 7.5 min.", "BoltzTraP2, band interpolation and Boltzmann transport (20 atoms, 20 bands, 99 irreducible k-points): 7 s on 4 vCPUs (AMD EPYC).", "BoltzTraP2, band interpolation and search for valleys (20 atoms, 20 bands, 99 irreducible k-points): 3 s on 4 vCPUs (AMD EPYC).", "Together these used 2.5 vCPU-hours."]}}